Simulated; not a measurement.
{"formula": "ZnTiSn(PO4)3", "space_group": "R3c", "property": "magnetic ground state among collinear orders", "method": {"name": "r²SCAN+U (U = 1.4 eV on Ti)", "program": "dft", "known_error": "On oxides and halides with a U in our tests, it told rightly whether a magnet has a net moment or is an antiferromagnet in 158 of 184, missed measured ordered moments by 0.3 μB on average, and gave an order to 10 of 11 that really have none. Its competing phases and elements may have used any of our builds. Put on one zero, their energies agreed within 0.13 meV per atom in nine of ten, but about one magnetic run in fifty ended in another state."}, "notes": ["The moments are spins alone, and a site's is that within a sphere whose radius is about 0.4 of its atom's shortest bond.", "The values with spin–orbit coupling rest on a further run, with no atom moved and the spins started along c. All the others leave it out.", "A U can give moments to a compound with one d electron that really has none, as it does the metal SrVO₃, and VO₂, whose ions really pair."], "caution": "Some of these results are doubtful; see the notes after them.", "structure": {"cell": {"a": 8.685, "c": 20.749}, "sites": [["Zn", "6a", 0, 0, -0.001], ["Ti", "6a", 0, 0, 0.1386], ["Sn", "6a", 0, 0, 0.3508], ["P", "18b", -0.0009, 0.2975, 0.2436], ["O", "18b", 0.0011, 0.2028, 0.3055], ["O", "18b", 0.0128, 0.179, 0.9195], ["O", "18b", 0.1399, 0.4605, 0.8507], ["O", "18b", 0.1644, 0.4836, 0.237]], "relaxed_in": "r²SCAN+U (U = 1.4 eV on Ti)", "starting_structure": "a calculated one from the Materials Project"}, "values": {"magnetic_order": "ferromagnetic", "kind_of_order_is_decided_in_this_method": false, "net_moment_μB_per_formula_unit": 1.0, "magnetisation_T": 0.052, "site_moments_μB": {"Ti": 0.71}, "with_spin_orbit": {"sizes_of_spin_moments_μB": {"Ti": 0.71}, "net_spin_moment_μB_per_formula_unit": 1.0}, "without_it_on_the_same_k_points": {"sizes_of_spin_moments_μB": {"Ti": 0.71}, "net_spin_moment_μB_per_formula_unit": 1.0}, "list_of_orders": [{"order": "parallel spins", "energy_meV_per_magnetic_atom": 0}, {"order": "spins opposed in 1/3 of the Ti–Ti pairs at 6.09 Å", "energy_meV_per_magnetic_atom": 0.1}, {"order": "spins opposed in half of the Ti–Ti pairs at 6.09 Å", "energy_meV_per_magnetic_atom": 0.1}, {"order": "spins opposed in 2/3 of the Ti–Ti pairs at 6.09 Å", "energy_meV_per_magnetic_atom": 0.1}, {"order": "spins opposed in all of the Ti–Ti pairs at 6.09 Å", "energy_meV_per_magnetic_atom": 0.1}]}, "ground_state": {"method": "r²SCAN+U", "program": "dft", "energy_above_hull_meV_per_atom": 47}, "notes_on_the_results": {"notes": ["By their coarse meshes of k-points, the list's energies can be several meV off.", "The lowest orders that were compared lie within 1 meV per magnetic atom of each other, so in this method the crystal would order only below about 10 K, if at all, unless other pairs of spins couple more strongly.", "The magnetic order is undecided, since the lowest states are too close to rank with confidence. One of them has opposed spins and no net moment, and the values are for another.", "This is the lowest state found from six collinear starts. The list's distances and energies, per Ti, are from rougher runs with fewer k-points, on the structure relaxed from parallel spins. The list leaves out the state without moments, which lies at +937.", "The electrons with a U may settle in several states, and this is the lowest that a search found in this cell."]}}